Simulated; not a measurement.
{"formula": "Ag3GeF8", "space_group": "C222", "property": "band gap", "method": {"name": "HSE06, without phonons or spin–orbit coupling", "program": "dft", "known_error": "In our tests HSE06 and r²SCAN disagreed on which magnets are half-metals, as on Co₂MnSi and Co₂FeSi, and we have no test of one spin's gap against measurement."}, "notes": ["HSE06 exaggerates a metal's splitting of the spins, and can make a half-metal of one that really has no such gap, or no moments.", "The calculation keeps the crystal's symmetry, so it could miss a gap that needs orbitals or charges to order, or atoms to pair.", "The remaining notes are on the crystal's structure and ground state.", "Without a U, r²SCAN can turn an insulating oxide or halide with moments into a metal.", "r²SCAN can give a metal moments that are too large, or that the real one lacks, and can choose the wrong order."], "caution": "The crystal's structure or ground state is in some doubt; see the notes after the results.", "values": {"band_gap_eV": 0.0, "gap_of_one_spin_eV": 3.86, "sizes_of_the_largest_moments_within_atomic_spheres_μB": {"Ag": 0.25, "F": 0.14}}, "structure": {"cell": {"a": 5.557, "b": 10.67, "c": 6.798}, "sites": [["Ag", "2a", 0, 0, 0], ["Ag", "4k", 0.25, 0.25, 0.7567], ["Ge", "2d", 0, 0, 0.5], ["F", "4g", 0, 0.202, 0], ["F", "4h", 0, 0.1726, 0.5], ["F", "8l", 0.2267, 0.0054, 0.6876]], "relaxed_in": "r²SCAN", "starting_structure": "a calculated one from the Alexandria database"}, "ground_state": {"method": "r²SCAN", "program": "dft", "energy_above_hull_meV_per_atom": 61, "band_gap_eV": 0.0, "magnetic_order": "ferromagnetic", "kind_of_order_is_decided_in_this_method": false}, "notes_on_the_results": {"notes": ["The bands touch, cross or nearly do, so any gap is under 0.05 eV.", "The band edges aren't followed once the gap has closed, so how far the bands overlap or have crossed is unknown.", "It is a half-metal in HSE06: the majority spin has a gap of 3.86 eV, with the Fermi level about 0.8 eV above the gap's lower edge.", "In r²SCAN it is a half-metal too.", "The remaining notes are on the crystal's structure and ground state.", "The magnetic order is undecided, since the lowest states are too close to rank with confidence.", "The ground state's Fermi level lies about 0.5 eV below a gap of about 1.8 eV, with 1 hole between them for every 12 atoms."]}, "run_times": {"this_property": ["HSE06 single point with band energies, 2 runs (12 atoms, 90 k-points, bands at 11 k-points, spin-polarised): 7.8 to 13 min each on 16 vCPUs (AMD EPYC).", "PBEsol+U single point, 2 runs (12 atoms, 3×3×3 k-mesh, spin-polarised): 10 to 11 s each on 4 vCPUs (AMD EPYC).", "PBEsol+U search for the lowest filling of the orbitals (12 atoms, 3×3×3 k-mesh, spin-polarised, light settings): 16 s on 4 vCPUs (AMD EPYC).", "Together these used 5.6 vCPU-hours."]}}